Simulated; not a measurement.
{"formula": "C16H13NO4", "space_group": "P-1", "property": "refractive index and optical absorption", "method": {"name": "r²SCAN+rVV10 by independent particles, moved to HSE06's gap, without excitons, local fields, phonons or spin–orbit coupling", "program": "dft", "known_error": "In our tests on three crystals of molecules or rare-gas atoms the refractive index was 6 to 9% too high, partly because their relaxed cells are denser than the measured ones."}, "notes": ["Local fields, which are strong in a molecule or a molecular ion, would lower the index most along its bonds, and can halve the birefringence, though they hardly changed a carbonate's.", "The onsets rest on HSE06's gap, which is too narrow in such crystals, and leave out excitons, which lower a real edge and so take back much of that error, or reverse it. In our two tests, that gap lay 0.3 and 0.4 eV above the measured edge of absorption.", "Coordinates of k are in the reciprocal axes of the conventional cell."], "caution": "The crystal's structure or ground state is in some doubt; see the notes after the results.", "structure": {"cell": {"a": 8.189, "b": 8.58, "c": 9.185, "alpha": 95.38, "beta": 98.32, "gamma": 101.57}, "sites": [["C", "2i", 0.0219, 0.4452, 0.294], ["C", "2i", 0.0245, 0.5996, 0.2529], ["C", "2i", 0.0765, 0.3019, 0.6807], ["C", "2i", 0.1204, 0.3474, 0.2378], ["C", "2i", 0.12, 0.168, 0.7256], ["C", "2i", 0.1311, 0.6532, 0.153], ["C", "2i", 0.1843, 0.059, 0.6223], ["C", "2i", 0.1858, 0.0227, 0.9257], ["C", "2i", 0.2241, 0.3999, 0.1371], ["C", "2i", 0.2263, 0.5526, 0.0978], ["C", "2i", 0.3082, 0.1248, 0.5301], ["C", "2i", 0.3143, 0.032, 0.3981], ["C", "2i", 0.426, 0.2697, 0.5757], ["C", "2i", 0.4331, 0.0852, 0.3108], ["C", "2i", 0.4495, 0.7704, 0.6432], ["C", "2i", 0.4518, 0.6797, 0.5103], ["H", "2i", 0.0598, 0.5995, 0.629], ["H", "2i", 0.1157, 0.23, 0.2735], ["H", "2i", 0.1174, 0.336, 0.579], ["H", "2i", 0.1386, 0.7704, 0.1176], ["H", "2i", 0.1644, 1.0315, 0.0401], ["H", "2i", 0.1546, 0.8979, 0.8761], ["H", "2i", 0.2249, 0.918, 0.3675], ["H", "2i", 0.3037, 0.3276, 0.0925], ["H", "2i", 0.318, 0.0753, 0.9223], ["H", "2i", 0.3589, 0.5688, 0.4732], ["H", "2i", 0.3561, 0.73, 0.7114], ["H", "2i", 0.4239, 0.3409, 0.6792], ["H", "2i", 0.4371, 0.0135, 0.2081], ["O", "2i", 0.0764, 0.1127, 0.8507], ["O", "2i", 0.1278, 0.9142, 0.6148], ["O", "2i", 0.3652, 0.5108, 0.9016], ["O", "2i", 0.3851, 0.7561, -0.0032], ["N", "2i", 0.3333, 0.6104, 0.9915]], "relaxed_in": "r²SCAN+rVV10", "starting_structure": "a measured one from the Crystallography Open Database"}, "values": {"refractive_index_at_long_wavelengths": 1.88, "electronic_permittivity": 3.55, "refractive_index_at_589_nm": 1.99, "refractive_index_at_589_nm_by_polarisation": {"at 49° from c": 1.64, "another way at 49° from c": 2.05, "at 35° from b": 2.23}, "birefringence_at_long_wavelengths": 0.454, "birefringence_at_589_nm": 0.584, "abbe_number": 8.7, "onset_of_direct_absorption_at_1_per_μm_eV": 2.87, "onset_above_band_gap_eV": 0.07, "onset_of_direct_absorption_at_10_per_μm_eV": 3.07, "direct_absorption_at_589_nm_per_μm": 0, "efficiency_of_an_ideal_solar_cell_0.5_μm_thick_by_direct_absorption_percent": 5.2}, "ground_state": {"method": "r²SCAN+rVV10", "program": "dft", "energy_above_hull_meV_per_atom": 333, "magnetic_order": "none"}, "notes_on_the_results": {"notes": ["Every transition is moved up by 0.85 eV, which makes the least direct gap 2.85 eV, as in HSE06. The band gap in HSE06 is 2.81 eV, and without phonons nothing is absorbed between the two.", "The transition across r²SCAN+rVV10's least direct gap, at the zone-boundary point k = (0, 0.5, −0.5), is forbidden or nearly so: its Kane energy 2|p|²/m is under 0.01 eV. The first transition at that point whose mean Kane energy is 1 eV or more lies 0.53 eV higher.", "Some polarisation reaches 1 per μm at 2.86 eV, and each has done so by 3.06 eV. But they don't all reach it at once until 3.54 eV.", "Up to 10 eV, the mean ε₂, smoothed by 0.1 eV, has 6 peaks, of which the lowest in energy and the most prominent are 0.95 at 3.1 eV, 3.4 at 3.6 eV, 3.5 at 4.4 eV and 3.9 at 6.3 eV.", "Sunlight (AM1.5G) offers 3.1 mA/cm² above the band gap of 2.81 eV, of which a film 500 nm thick on a mirror, with no reflection at its front, absorbs 2.3. With only the radiative loss of a perfect absorber with that gap, a film's efficiency would be 5.2%.", "The remaining notes are on the crystal's structure and ground state.", "Its volume ends 8% smaller than in the measured structure from which it began. The calculation leaves out thermal and zero-point expansion.", "In our tests on crystals of molecules, so narrow a gap in r²SCAN+rVV10 was typically 25 to 40% narrower than HSE06's, which may itself be too narrow."]}, "run_times": {"this_property": ["HSE06 single point with band energies (68 atoms, 18 k-points, bands at 6 k-points): 26 s on 32 vCPUs (Intel Xeon).", "r²SCAN+rVV10 single point with independent-particle optics (68 atoms, 36 k-points, 262 bands, k·p interpolation between the k-points): 50 s on 16 vCPUs (Intel Xeon).", "r²SCAN+rVV10 single point with independent-particle optics (68 atoms, 36 k-points, 1 k-point for the optics, 87 empty bands): 91 s on 16 vCPUs (Intel Xeon).", "Together these used 51 vCPU-minutes."]}}